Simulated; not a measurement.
{"formula": "Na2Bi(CO3)(PO4)", "space_group": "P2_1/m", "property": "effective masses", "method": {"name": "r²SCAN without spin–orbit coupling or phonons, as the bare bands' conductivity masses, averaged over each edge's carriers at 300 K", "program": "The DFT code and BoltzTraP2 26.3.1", "known_error": "Without spin–orbit coupling, masses in compounds of Tl, Pb, Bi, Po or At can be far off, and in our tests on two lead chalcogenides were about four times the measured ones or more."}, "notes": ["A carrier's mass is the harmonic mean over directions.", "The distance to the next band is the least at one k-point, among the states within 0.1 eV of the edge.", "Spin–orbit coupling on its heavy atoms can change the masses markedly.", "Values are capped at 50 mₑ. A heavier mass is only rough, and the interpolation's noise can make it far too light.", "Coordinates of k are in the reciprocal axes of the conventional cell.", "The remaining notes are on the crystal's structure and ground state.", "With spin–orbit coupling a gap in r²SCAN is usually too narrow, so it needn't be nearer the real one than the gap without."], "structure": {"cell": {"a": 5.303, "b": 6.898, "c": 9.351, "beta": 90.54}, "sites": [["Na", "4f", 0.2607, 0.012, 0.2087], ["Bi", "2e", 0.1958, 0.25, 0.6107], ["C", "2e", 0.2386, 0.25, 0.9035], ["P", "2e", 0.7375, 0.25, 0.3958], ["O", "2e", 0.0241, 0.25, 0.8314], ["O", "2e", 0.2484, 0.25, 0.0361], ["O", "2e", 0.4604, 0.25, 0.3536], ["O", "2e", 0.4392, 0.25, 0.8225], ["O", "2e", 0.7616, 0.25, 0.5636], ["O", "4f", 0.1187, 0.5712, 0.6608]], "relaxed_in": "r²SCAN", "starting_structure": "a calculated one from the Materials Project"}, "values": {"electron_mass_mₑ": 0.97, "electron_masses_by_direction_mₑ": {"along a": 0.4, "along b": 1.8, "along c": "over 50"}, "electron_density_of_states_mass_mₑ": 2.1, "effective_density_of_conduction_states_at_300_K_per_cm3": 7.6e+19, "conduction_bottom_at": "zone-boundary point k = (0.5, 0, −0.5)", "distance_to_the_next_conduction_band_eV": 0.27, "hole_mass_mₑ": 1.3, "hole_masses_by_direction_mₑ": {"along b": 0.46, "at 2° from a": 6.2, "at 2° from the normal to the ab plane": 30}, "hole_density_of_states_mass_mₑ": 5.2, "effective_density_of_valence_states_at_300_K_per_cm3": 3e+20, "valence_top_at": "zone-boundary point k = (0.5, 0.5, 0)", "distance_to_the_next_valence_band_eV": 0.0}, "ground_state": {"method": "r²SCAN", "program": "dft", "energy_above_hull_meV_per_atom": 12, "magnetic_order": "none"}, "notes_on_the_results": {"notes": ["Electrons, whose edge lies at the zone-boundary point k = (0.5, 0, −0.5): 0.40 mₑ along a, 1.82 along b and 120 along c, with a harmonic mean of 0.97. Their density-of-states mass, with all bands and valleys, is 2.10 mₑ. At the edge's own wavevector, the next band lies 0.56 eV higher. Among the states within 0.1 eV of the edge, that vertical distance falls to about 0.27 eV.", "Two bands meet at the valence top, to within 5 meV.", "The remaining notes are on the crystal's structure and ground state.", "Without spin–orbit coupling, a wide gap in r²SCAN of an oxide of Bi is typically within about 10% of the measured edge of absorption."]}, "run_times": {"this_property": ["r²SCAN single point with band energies, 6 runs (24 atoms, 36 k-points): from 13 s (bands at 258 k-points) to 25 s (bands at 287 k-points) on 16 vCPUs, summing to 1.9 min.", "r²SCAN single point with band energies (24 atoms, 36 k-points, bands at 1 k-point): 8 s on 4 vCPUs (AMD EPYC).", "BoltzTraP2, band interpolation and Boltzmann transport (24 atoms, 6 bands, 812 irreducible k-points): 25 s on 4 vCPUs (AMD EPYC).", "Together these used 33 vCPU-minutes."]}}